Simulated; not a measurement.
{"formula": "InAlP2", "space_group": "P-4m2", "property": "band gap", "method": {"name": "HSE06, without phonons or spin–orbit coupling, but for the values that name the coupling", "program": "dft", "known_error": "In our tests on 150 semiconductors to which it gave 1 to 4 eV, HSE06 missed the measured gap by 0.3 eV on average, and was up to about 1 eV too narrow in ionic ones."}, "notes": ["HSE06's band edges were sought on its k-mesh, at points where the ground state's bands lie at or near their edges, and where its own levels pointed to a narrower gap. So a place that symmetry doesn't fix is usually taken from those bands, and is only rough.", "Coordinates of k are in the reciprocal axes of the conventional cell."], "caution": "The crystal's structure or ground state is in some doubt; see the notes after the results.", "values": {"band_gap_eV": 2.27, "gap_type": "indirect", "valence_top_at": "Γ", "conduction_bottom_at": "M", "least_direct_gap_eV": 2.47, "least_direct_gap_at": "near k = (0, 0, 0.06)", "band_gap_with_spin_orbit_eV": 2.22}, "measured": ["Measured on In0.5Al0.5P (zincblende random alloy, F-43m): smallest direct gap 2.6 eV (film, low-temperature optical absorption).", "Measured on Al0.5In0.5P (alloy, F-43m): smallest direct gap 2.69 eV (film, 5 K).", "Measured on Al0.5In0.5P (alloy, F-43m): smallest direct gap 2.61 eV (film, 6e+17 carriers per cm³, p-type cladding layer in laser structure, photoreflectance)."], "structure": {"cell": {"a": 4.016, "c": 5.693}, "sites": [["In", "1a", 0, 0, 0], ["Al", "1c", 0.5, 0.5, 0.5], ["P", "2g", 0, 0.5, 0.2725]], "relaxed_in": "r²SCAN", "starting_structure": "a calculated one, made by putting other elements into a structure from the Materials Project or the Crystallography Open Database and relaxing it with the learned potential PET-OMat"}, "ground_state": {"method": "r²SCAN", "program": "dft", "energy_above_hull_meV_per_atom": 14, "band_gap_eV": 1.91, "magnetic_order": "none"}, "notes_on_the_results": {"notes": ["The gap with spin–orbit coupling is HSE06's, less the 0.05 eV that the coupling takes from the gap in r²SCAN on this structure.", "The remaining notes are on the crystal's structure and ground state.", "Another structure of this formula, one from Alexandria in space group I-42d, lies 14 meV per atom below the crystal."]}, "run_times": {"this_property": ["HSE06 single point with band energies (4 atoms, 108 k-points, bands at 2 k-points): 12 s on 16 vCPUs (Intel Xeon).", "r²SCAN+SOC single point with band energies (4 atoms, 96 k-points, with a search for the band edges): 12 s on 16 vCPUs (Intel Xeon).", "Together these used 6.4 vCPU-minutes.", "Of these, the runs added for a study of the band edges with spin–orbit coupling used 3.2 vCPU-minutes."]}}